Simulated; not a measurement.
{"formula": "Ca2In2Bi3", "space_group": "C2/m", "property": "optical response and colour of a metal", "method": {"name": "r²SCAN+rVV10", "program": "dft", "known_error": "In our tests on 21 metals, its reflectance near 633 nm missed the measured one by 4 percentage points in the median, but by 19 to 28 in copper, TiN and AuAl₂, and in an earlier test by 38 in VN."}, "notes": ["The spectrum is that of independent particles, without local fields or spin–orbit coupling. The free electrons' damping isn't calculated, but taken as 0.1 eV. The transitions between bands are smeared by 0.1 eV, and their lifetimes, which would smooth peaks and dips, are left out.", "A reflectance is a flat surface's at normal incidence, and the colour is that of its mirror reflection in daylight. They and ε are means over polarisations. The film is free-standing and has that mean ε, and the sunlight is AM1.5G. The sphere is far smaller than the wavelength, and a value for a range is a mean over photon energy.", "The lowest plasmon is taken as the first energy at which ε₁ rises through zero with an ε₂ under 2, or under 5 if that zero is sharp. The strongest peak of energy loss can lie far higher. Over 8 eV ε₁ often grazes zero, so the plasmon can be many eV wide, and another zero could have counted. Its energy hasn't been tested against measurement."], "values": {"unscreened_plasma_energy_of_free_electrons_eV": 3.02, "least_unscreened_plasma_energy_over_polarisations_eV": 0.82, "polarisation_of_plasmon_and_onset": "in the direction in which the crystal conducts best", "lowest_plasmon_eV": 12.48, "interband_onset_eV": null, "reflectance_percent": {"450 nm": 57, "550 nm": 53, "633 nm": 49, "650 nm": 48}, "permittivity_at_633_nm": {"ε1": 17, "ε2": 21}, "interband_ε2": {"0.5 eV": 5.2, "0.75 eV": 6.4, "1 eV": 8.3, "1.25 eV": 10, "1.5 eV": 13, "2 eV": 22, "3 eV": 15, "5 eV": 7.8}, "colour_CIELAB": {"L*": 78, "a*": -3, "b*": -4, "C*": 5}, "sunlight_absorbed_by_an_opaque_piece_percent": 52, "daylight_through_a_10_nm_film_percent": 17, "width_of_hyperbolic_range_eV": 0.43, "absorption_of_a_small_sphere_in_water_um2_per_um3": {"400 to 700 nm": 11, "700 to 1350 nm": 4.0}, "mean_interband_ε2_from_800_to_2500_nm": 8.8}, "structure": {"cell": {"a": 8.77, "b": 4.827, "c": 11.27, "beta": 105.34}, "sites": [["Ca", "4i", 0.3764, 0, 0.136], ["In", "4i", 0.126, 0, 0.4044], ["Bi", "2a", 0, 0, 0], ["Bi", "4i", 0.2305, 0, 0.6864]], "relaxed_in": "r²SCAN+rVV10", "starting_structure": "a calculated one from the Alexandria database"}, "ground_state": {"method": "r²SCAN+rVV10", "program": "dft", "energy_above_hull_meV_per_atom": 84, "magnetic_order": "none"}, "notes_on_the_results": {"notes": ["The free electrons' plasma energy is 3.02 eV (3.9 along a, 3.3 along b and 0.8 perpendicular to the ab plane). The plasmon is given for light polarised in the direction in which the crystal conducts best. That polarisation's ε₁ first rises through zero at 0.91 eV, but with an ε₂ of 8.4 that is too damped to count as a plasmon. The lowest zero that is sharp, or has little loss, is the plasmon at 12.48 eV.", "Up to 8 eV, the mean ε₂ of the transitions between bands has a local peak of 26 at 2.4 eV. For light polarised in the direction in which the crystal conducts best, the ε₂ of the transitions between bands is already over 1 at 0.3 eV, the lowest energy that is looked at, so no onset is given. A clear window, in which it stays under 1 just above the plasmon, is looked for only where the plasmon lies under 5 eV.", "At 633 nm, by axis, ε is 15 + 18i at 7° from a, 17 + 13i along b and 19 + 32i nearly perpendicular to the ab plane. Depending on the polarisation, the reflectance runs from 43 to 57%, a contrast of 13 points by the unrounded values.", "Between 0.5 and 5 eV, a small sphere of it in water absorbs with its most prominent peak at 0.84 eV, where its cross-section for each volume is 6.7 μm² per μm³ and ε is −3.3 + 8.7i for the polarisation that absorbs most. By 5 eV that cross-section has risen further, to 64. The sphere's plasmon needs ε₁ near −3.5 and a small ε₂.", "From 0.3 eV, the lowest energy that is looked at, to 0.73 eV the crystal is hyperbolic: ε₁ is negative for one polarisation and positive for another, and in both larger in size than ε₂. The loss matters least at 0.38 eV, where ε is −55 + 22i along b and 25 + 4.4i perpendicular to the ab plane. Its upper end is set by the negative ε₁, and just beyond it ε is −9.4 + 9.8i along a.", "The remaining notes are on the crystal's structure and ground state.", "Spin–orbit coupling takes the ground state's density of states at the Fermi level from 0.22 to 0.30 per eV per atom."]}, "run_times": {"this_property": ["r²SCAN+rVV10 single point with independent-particle optics (7 atoms, 288 k-points, 144-point k-mesh for the optics, 118 bands, k·p interpolation between the k-points): 40 s on 16 vCPUs (AMD EPYC)."]}}